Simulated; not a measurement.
{"formula": "PrIrGe", "space_group": "Pnma", "property": "electric field gradients and quadrupole couplings", "method": {"name": "r²SCAN", "program": "our DFT code", "known_error": "These runs use's own PAW data, which differ from the ground state's."}, "notes": ["The gradients are for atoms at rest. Vzz is the tensor's principal value of largest size. A coupling is the size of eQVzz/h, for the isotope's tabulated quadrupole moment Q (Stone, IAEA, INDC(NDS)-0833, 2021).", "Spin–orbit coupling is left out, which can move the gradients at and beside Ir. In our tests it moved some heavy elements' by next to nothing, and Bi's in Bi₂Se₃ by over half.", "In our tests on five metals of lanthanides with 4f in the core, each relaxed in both codes, our DFT code's and VASP's gradients at atoms other than the lanthanide and Pt differed by up to a quarter, and small ones and their asymmetries by more.", "Any hyperfine field from the 4f moments of Pr is left out.", "The remaining notes are on the crystal's structure and ground state.", "Pr is calculated as trivalent, with its 4f electrons held in the core, so their moment and levels are left out. Its PAW file is pslibrary's, regenerated with an added f projector that was set by agreement with VASP.", "The ground state's values with spin–orbit coupling are our DFT code's without it, plus the changes that VASP finds in r²SCAN, since our DFT code can't add it with our PAW files that hold 4f electrons in the core."], "caution": "Some of these results are doubtful; see the notes after them.", "values": {"sites": {"Pr": {"Vzz_1e21_V_per_m2": null}, "Ir": {"Vzz_1e21_V_per_m2": -13.2, "asymmetry": 0.7, "Vzz_axis": "at 65° to its shortest bond (to Ge)", "isotope": "191Ir", "quadrupole_coupling_size_MHz": 260, "highest_NQR_line_MHz": 140}, "Ge": {"Vzz_1e21_V_per_m2": 4.78, "asymmetry": 0.81, "isotope": "73Ge", "quadrupole_coupling_size_MHz": 22.6, "highest_NQR_line_MHz": 3.57}}}, "structure": {"cell": {"a": 7.38, "b": 4.496, "c": 7.292}, "sites": [["Pr", "4c", 0.0177, 0.25, 0.1784], ["Ir", "4c", 0.3554, 0.25, 0.9275], ["Ge", "4c", 0.1941, 0.25, 0.6095]], "relaxed_in": "r²SCAN", "starting_structure": "a calculated one from the Materials Project"}, "ground_state": {"method": "r²SCAN", "program": "our DFT code", "energy_above_hull_meV_per_atom": 25, "magnetic_order_without_4f_moments": "none"}, "notes_on_the_results": {"notes": ["In 10²¹ V/m², Vzz comes out as +9.14 (asymmetry 0.89) at Pr. That isn't given as a value, since the 4f electrons are frozen as a round shell, which leaves out their own gradient.", "By Löwdin's projections in our DFT code, Ir's d orbitals hold 8.06 electrons, and dxy + dx²−y² − (dxz + dyz)/2 − dz² is −0.05, with z along the axis of Vzz. These counts move charge from anions to cations, so they compare only between sites with like neighbours, and to about 0.03 electron. A positive imbalance makes Vzz more positive, but uneven p orbitals, which aren't counted, often outweigh it.", "The gradient at Ir is less sure than the known error says.", "At Ge, a coarser mesh of k-points may change the gradient by up to a quarter, or by 0.04 × 10²¹ V/m² where it is small.", "Where the asymmetry is near 1, Vzz's sign and axis say little.", "The remaining notes are on the crystal's structure and ground state.", "The crystal lies 25 meV per atom above another structure of this formula, one built by analogy with a form of LaIrGe, in space group I4_1md."]}, "run_times": {"this_property": ["Our DFT code, r²SCAN single point with electric field gradients (12 atoms, 720 k-points): 98 s on 4 vCPUs (Intel Xeon).", "Our DFT code, r²SCAN single point with electric field gradients on a coarser k-mesh as a check (12 atoms, 350 k-points): 29 s on 4 vCPUs (Intel Xeon).", "Our DFT code, r²SCAN single point (12 atoms, 350 k-points): 57 s on 4 vCPUs (AMD EPYC).", "Together these used 12 vCPU-minutes."]}}